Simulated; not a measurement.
{"formula": "CaCO3", "space_group": "R-3c", "property": "the elastic constants, and the bulk, shear and Young's moduli, in a hybrid", "method": {"name": "small strains in a hybrid, starting from the crystal as relaxed in r²SCANh", "program": "dft", "run_in": "r²SCANh", "as_run": ["The DFT code strained the relaxed crystal in r²SCANh. Its stresses are corrected for a coarse k-mesh by runs of r²SCAN."], "by_quantity": ["bulk modulus: r²SCANh, Hill's mean"], "in_general": "The crystal is strained slightly along each independent direction, in the hybrid that relaxed it and its own magnetic order. Each cell's atoms are relaxed on a coarse k-mesh, and r²SCAN's change of stress on a fine one corrects for that, except in a magnetic or correlated insulator, or where a strain nearly closes r²SCAN's gap. The moduli are Hill's means at 0 K. The DFT code relaxes the crystal and each strained cell's atoms, and gives the stresses. Our own scripts combine them and fit the constants."}, "notes": ["The DFT code strained the relaxed crystal in r²SCANh. Its stresses are corrected for a coarse k-mesh by runs of r²SCAN."], "caution": "Some of these results are doubtful; see the notes after them.", "values": {"bulk_modulus_in_GPa": 84, "shear_modulus_in_GPa": 34, "Young's_modulus_in_GPa": 90}, "structure": {"cell": {"a": 4.993, "c": 16.964}, "sites": [["Ca", "6b", 0, 0, 0], ["C", "6a", 0, 0, 0.25], ["O", "18e", 0.2567, 0, 0.25]], "relaxed_in": "r²SCANh", "starting_structure": "a measured one from the Crystallography Open Database"}, "notes_on_the_results": {"notes": ["Elastic constants in GPa (atoms relaxed under strains of about 1%, x along a and y in the plane of a and b): C₁₁ = 162, C₁₂ = 66.7, C₁₃ = 61.4, C₃₃ = 90.7, C₄₄ = 36.5, C₁₄ = 22.0.", "A polycrystal, by Hill's mean: bulk modulus 84.3 GPa, shear modulus 34.0 GPa, Young's modulus 89.8 GPa, Poisson's ratio 0.32. The crystal is so anisotropic that the mean is only a rough guide, since Reuss's and Voigt's bounds put the shear modulus between 28.7 and 39.2 GPa.", "Held at the hybrid's lattice and not its own, and with its atoms relaxed, r²SCAN gives a bulk modulus of 85.0 GPa and a shear modulus of 33.4 GPa."]}, "run_times": {"this_calculation": ["r²SCAN relaxation in a fixed cell for the elastic constants (10 atoms, 196 k-points, 3 steps): 20 s on 4 vCPUs (Intel Xeon).", "r²SCAN relaxation in a fixed cell for the elastic constants, 4 runs (10 atoms, 196 k-points, 5 steps): 11 to 33 s each on 16 vCPUs, summing to 78 s.", "r²SCANh relaxation in a fixed cell for the elastic constants, 4 runs (10 atoms, 25 k-points): from 26 s to 48 s (both of those: 2 steps) on 16 vCPUs (Intel Xeon), summing to 2.2 min.", "r²SCAN single point for the elastic constants, 8 runs (10 atoms): from 5 s (25 k-points) to 11 s (196 k-points) on 4 vCPUs (Intel Xeon), summing to 61 s.", "Together these used 61 vCPU-minutes."]}}